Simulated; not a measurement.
{"material": "amorphous SiO₂/largely crystalline HfO₂ with an oxide layer of W, at 10.9×10¹⁴ cations/cm²", "family": "thinner and thicker dipole layers between amorphous silica and largely crystalline hafnia", "design": {"dopant": "W", "codopant": null, "share": 50, "cations": 12}, "added_cations_1e14_per_cm2": {"W": 10.88}, "method": "Learned potentials made this structure. NEP89 quenched the two films, and PET-MAD relaxed them, and then, with every mass set to 25 u, melted the middle of the stack at 5000 K, held it at 3200 K for 4.5 ps, cooled it to 1400 K in 9 ps and then to 100 K, and relaxed it. r²SCAN at 500 eV (PAW, Γ point, dipole correction) then relaxed it for up to 12 steps, towards 0.12 eV/Å. Atoms tagged 0 stayed where the potentials put them, and those tagged 2 moved as one body. The undoped stacks' and crystalline oxides' values were calculated beforehand in the DFT code, with the same PAW files. A threshold shift is the vacuum step of a blank, which is the same stack with a layer of HfO₂, less this stack's. Each film's order is measured by the strongest Bragg peak of its outermost 12 cations, which is 1 in a perfect crystal. With only that many atoms, even a glass has a sizeable peak by chance. They are mostly atoms that are held during the melt, so either film can be less ordered nearer the layer. A cell counts only if a chain of bonds to oxygen joins the silica to the hafnia. By our own rule, a bond is within 1.25 times the sum of two covalent radii, or 3.1 Å for Ag, Cd, Hg, Tl, Pb, Bi and Po. This test wasn't applied to the blank's cells, or to those of the check against measurements. The blank's layer has as many cations as this one. What HSE06 adds to the blank is taken from a blank with eight.", "check_against_measurements": "At this dose the method failed its check. With La, Al and Y, mean shifts from the blank were 0.37 V off, where predicting no shift gives 0.29, though the three came out in the measured order. From the stack with no layer, which wasn't the check's zero, they were 0.20 V off. The measured values were interpolated or scaled from other doses, and the other elements and quantities are unchecked at this one. No measured shift was compared for W.", "limits": "There is no silicon channel, gate metal or fixed charge, and the layer was put at the interface by hand. The potentials have no explicit long-range electrostatics. PET-MAD's energies favour large dipoles more than r²SCAN's do, so it probably exaggerates differences between layers. The slab's free faces can set its gap. The melt's height is fixed by an assumed volume for each oxide, which the added thickness mostly repeats.", "zero_of_the_shifts": "The blank only adds HfO₂ to HfO₂, which should shift nothing, yet its vacuum step lies 0.41 ± 0.05 V from that of the stack with no layer, for an unknown cause. So the zero of these shifts is unsure by about that much, and those from the blank were mostly more negative than the measured ones. This layer's mean shift is negative from the blank and positive from the stack with no layer, so the calculation doesn't show which way it moves a threshold.", "threshold_shift_of_all_cells_V": {"mean": -0.392, "standard_error": 0.086, "cells": 108, "mean_from_the_stack_with_no_layer": 0.01}, "r2SCAN": {"vacuum_step_hafnia_less_silica_eV": 0.137, "slab_gap_eV": 1.749, "highest_filled_state_shares": {"O": 0.93, "Si": 0.0, "Hf": 0.07, "W": 0.0}, "lowest_empty_state_shares": {"O": 0.4, "Si": 0.02, "Hf": 0.0, "W": 0.57}, "threshold_shift_V": -1.283, "largest_force_left_eV_per_angstrom": 0.521, "dopants": {"W": {"effective_coordination_number": 4.29, "oxygen_bond_angstrom": 1.816, "share_of_its_oxygens_on_Si": 0.07, "share_of_its_oxygens_on_Hf": 0.45}}, "strongest_Bragg_peak_of_the_outermost": {"Hf": 1.0, "Si": 0.64}, "fewest_bonds_to_cut_to_part_the_films": 1, "Si_O_Si_bridges": 46, "oxygens_on_one_Si": 4, "O_O_bonds": 0}, "structure_from_the_learned_potentials": {"cell_angstrom": [10.5, 10.5, 33.0], "elements": "O Si Si O O Si Si O O Si O O Si O O O O O Si O O O O O O O O O Si O O Si O O O Si Si O O O Si O O O Si O O Si O O Si Si Si O Si O O O O Si O O Si Si Si O Si Si O O O O O O Hf O Hf Hf O O O O Hf Hf O Hf O O O O O O Hf Hf O O Hf Hf O O Hf O O Hf Hf O O O O Hf Hf O O Hf O O Hf O O O O O Hf O O Hf O Hf O Hf O O O O Hf O O O Hf O O O O Hf O W O O O O O O O W O O O O O O O W O O O O O O W O O W W O O O W O W O O O O O O W O O W W W O", "tags": "011101000001011010001111010101010000000011110111101000111001010111011001112211222121221112221211221122122221111211211122121212111222221211221121111111111111111111111111111111111111111111111111", "positions_angstrom": [[0.079, 10.281, 7.779], [8.814, 2.15, 10.95], [6.536, 6.399, 10.254], [1.074, 3.714, 9.992], [1.404, 2.57, 7.575], [6.643, 3.495, 9.148], [5.028, 10.358, 7.143], [2.867, 2.865, 5.465], [10.083, 4.404, 7.798], [9.795, 4.608, 6.187], [2.537, 8.238, 8.547], [7.92, 2.974, 9.942], [1.362, 2.436, 5.953], [9.295, 9.077, 11.894], [3.117, 0.598, 13.319], [9.0, 10.304, 5.62], [7.946, 7.068, 10.714], [5.268, 10.115, 8.722], [1.043, 3.939, 8.375], [8.203, 4.44, 5.836], [8.717, 9.138, 9.286], [5.713, 5.936, 11.573], [1.555, 2.72, 12.484], [0.693, 9.084, 10.108], [4.459, 1.349, 6.84], [0.978, 0.155, 12.092], [0.972, 0.906, 5.563], [5.71, 7.627, 9.536], [0.024, 10.211, 6.141], [0.776, 5.21, 12.278], [4.045, 9.175, 6.61], [4.584, 2.338, 11.188], [6.815, 3.069, 7.619], [0.403, 8.743, 5.62], [2.076, 5.134, 7.98], [9.358, 0.05, 8.831], [3.682, 5.298, 8.202], [0.218, 3.483, 5.426], [10.279, 6.094, 5.737], [7.656, 1.917, 5.5], [4.235, 5.295, 11.379], [1.13, 7.951, 12.46], [9.692, 3.231, 11.722], [4.222, 3.763, 11.906], [0.621, 7.326, 6.36], [3.925, 5.324, 9.79], [3.167, 1.525, 10.905], [5.521, 9.163, 9.997], [6.822, 9.493, 10.943], [2.228, 7.192, 6.15], [0.408, 9.202, 11.701], [4.264, 2.882, 6.311], [7.805, 0.562, 6.365], [8.265, 0.832, 7.91], [2.14, 1.271, 12.16], [5.378, 2.728, 9.831], [6.66, 5.128, 9.263], [6.435, 10.212, 6.361], [4.238, 3.925, 7.568], [1.588, 6.525, 11.817], [4.31, 6.599, 7.448], [1.287, 6.609, 10.226], [3.308, 7.849, 7.158], [0.688, 3.76, 11.582], [1.133, 7.829, 9.186], [9.631, 1.014, 10.116], [7.058, 3.302, 6.048], [8.224, 8.669, 10.75], [3.15, 6.229, 12.122], [5.545, 3.432, 5.431], [0.199, 7.421, 7.945], [7.963, 1.492, 12.16], [7.037, 5.304, 23.214], [3.096, 5.591, 22.611], [4.219, 3.783, 26.048], [0.337, 3.786, 27.522], [3.322, 9.181, 23.055], [2.632, 1.052, 20.295], [5.634, 5.538, 25.565], [3.105, 5.533, 25.76], [2.779, 0.282, 27.57], [6.917, 9.01, 18.717], [6.883, 2.032, 27.148], [5.128, 5.748, 23.164], [8.356, 5.533, 25.76], [6.884, 9.032, 27.148], [1.651, 3.743, 23.671], [1.89, 7.776, 23.448], [1.542, 3.681, 17.451], [8.028, 7.282, 27.572], [5.588, 3.786, 27.52], [5.632, 2.036, 25.563], [3.057, 3.634, 22.108], [1.634, 9.031, 27.15], [5.839, 6.793, 21.141], [9.502, 3.668, 23.842], [1.633, 5.532, 27.15], [4.22, 7.283, 26.049], [7.158, 4.151, 20.304], [5.575, 6.194, 16.04], [1.633, 2.032, 27.148], [0.338, 0.286, 27.521], [10.399, 4.958, 19.164], [9.471, 3.783, 26.048], [9.47, 7.285, 26.048], [0.337, 7.288, 27.524], [0.383, 2.037, 25.564], [6.796, 2.707, 22.348], [9.716, 0.313, 23.916], [8.232, 4.15, 22.292], [5.801, 2.496, 20.449], [3.106, 9.032, 25.76], [6.117, 9.445, 21.611], [5.241, 9.565, 19.79], [8.029, 0.282, 27.571], [4.476, 3.714, 23.831], [0.113, 8.954, 23.381], [4.484, 7.506, 23.838], [2.778, 7.28, 27.573], [3.105, 2.035, 25.759], [1.752, 2.053, 21.879], [8.355, 9.034, 25.76], [3.389, 4.09, 18.102], [2.779, 3.782, 27.574], [7.804, 5.762, 14.616], [9.469, 0.284, 26.047], [4.281, 0.243, 23.935], [5.456, 1.864, 23.545], [4.909, 4.357, 21.256], [4.219, 0.284, 26.047], [5.587, 0.287, 27.521], [0.384, 5.538, 25.566], [8.356, 2.034, 25.758], [5.587, 7.286, 27.524], [1.25, 5.835, 23.663], [0.384, 9.036, 25.564], [10.071, 7.066, 23.97], [9.126, 2.655, 18.981], [6.884, 5.532, 27.15], [5.634, 9.036, 25.565], [8.004, 7.644, 16.634], [3.453, 9.689, 21.055], [8.029, 3.782, 27.572], [0.337, 2.092, 23.372], [7.168, 3.994, 16.645], [9.253, 1.238, 20.162], [2.155, 0.551, 18.292], [1.619, 0.237, 15.51], [9.472, 7.591, 18.99], [3.907, 8.554, 13.743], [1.641, 10.267, 23.158], [7.313, 1.172, 20.336], [4.325, 1.89, 21.802], [4.444, 9.911, 12.9], [0.516, 0.856, 20.123], [0.652, 5.375, 21.743], [9.532, 4.658, 16.65], [9.078, 10.185, 21.487], [5.382, 1.325, 12.172], [4.688, 0.896, 19.482], [8.731, 5.923, 21.139], [7.026, 1.18, 13.719], [9.49, 2.344, 21.696], [4.078, 3.1, 16.407], [6.885, 6.073, 18.483], [1.686, 8.611, 17.404], [6.199, 2.458, 14.676], [7.01, 0.504, 23.763], [10.316, 6.464, 20.56], [5.408, 3.354, 18.511], [8.316, 0.734, 14.717], [5.845, 2.759, 16.703], [7.616, 9.877, 22.528], [4.332, 9.315, 11.14], [4.153, 8.327, 18.647], [9.86, 9.498, 16.786], [7.251, 5.918, 16.224], [6.317, 1.153, 17.061], [5.927, 5.545, 19.888], [10.48, 1.758, 17.086], [1.647, 6.914, 19.605], [2.742, 5.96, 17.158], [6.034, 10.081, 13.877], [0.032, 7.992, 21.436], [2.938, 3.11, 19.834], [8.592, 8.757, 18.006], [4.239, 5.667, 19.105], [9.034, 10.37, 18.865], [10.297, 3.698, 17.852], [2.648, 7.39, 18.218], [0.868, 0.176, 17.027], [8.118, 8.416, 23.259]]}, "structure_after_r2SCAN": {"cell_angstrom": [10.5, 10.5, 33.0], "elements": "O Si Si O O Si Si O O Si O O Si O O O O O Si O O O O O O O O O Si O O Si O O O Si Si O O O Si O O O Si O O Si O O Si Si Si O Si O O O O Si O O Si Si Si O Si Si O O O O O O Hf O Hf Hf O O O O Hf Hf O Hf O O O O O O Hf Hf O O Hf Hf O O Hf O O Hf Hf O O O O Hf Hf O O Hf O O Hf O O O O O Hf O O Hf O Hf O Hf O O O O Hf O O O Hf O O O O Hf O W O O O O O O O W O O O O O O O W O O O O O O W O O W W O O O W O W O O O O O O W O O W W W O", "tags": "011101000001011010001111010101010000000011110111101000111001010111011001112211222121221112221211221122122221111211211122121212111222221211221121111111111111111111111111111111111111111111111111", "positions_angstrom": [[0.079, 10.281, 7.779], [8.826, 2.146, 10.93], [6.53, 6.403, 10.247], [1.055, 3.718, 9.986], [1.404, 2.57, 7.575], [6.653, 3.5, 9.15], [5.028, 10.358, 7.143], [2.867, 2.865, 5.465], [10.083, 4.404, 7.798], [9.795, 4.608, 6.187], [2.537, 8.238, 8.547], [7.94, 2.981, 9.921], [1.362, 2.436, 5.953], [9.298, 9.078, 11.881], [3.137, 0.658, 13.276], [9.0, 10.304, 5.62], [7.948, 7.066, 10.688], [5.268, 10.115, 8.722], [1.043, 3.939, 8.375], [8.203, 4.44, 5.836], [8.703, 9.148, 9.283], [5.712, 5.934, 11.563], [1.553, 2.731, 12.46], [0.68, 9.079, 10.098], [4.459, 1.349, 6.84], [0.993, 0.16, 12.053], [0.972, 0.906, 5.563], [5.694, 7.631, 9.54], [0.024, 10.211, 6.141], [0.747, 5.222, 12.266], [4.045, 9.175, 6.61], [4.591, 2.328, 11.171], [6.815, 3.069, 7.619], [0.403, 8.743, 5.62], [2.076, 5.134, 7.98], [9.358, 0.05, 8.831], [3.682, 5.298, 8.202], [0.218, 3.483, 5.426], [10.279, 6.094, 5.737], [7.656, 1.917, 5.5], [4.238, 5.284, 11.38], [1.139, 7.957, 12.448], [9.677, 3.232, 11.723], [4.243, 3.753, 11.896], [0.621, 7.326, 6.36], [3.928, 5.316, 9.784], [3.161, 1.55, 10.862], [5.505, 9.166, 10.012], [6.815, 9.476, 10.95], [2.228, 7.192, 6.15], [0.412, 9.204, 11.698], [4.264, 2.882, 6.311], [7.805, 0.562, 6.365], [8.265, 0.832, 7.91], [2.143, 1.288, 12.125], [5.387, 2.729, 9.816], [6.662, 5.133, 9.25], [6.435, 10.212, 6.361], [4.238, 3.925, 7.568], [1.584, 6.523, 11.822], [4.31, 6.599, 7.448], [1.297, 6.61, 10.224], [3.308, 7.849, 7.158], [0.668, 3.768, 11.583], [1.134, 7.826, 9.19], [9.666, 1.035, 10.082], [7.058, 3.302, 6.048], [8.221, 8.665, 10.75], [3.142, 6.208, 12.11], [5.545, 3.432, 5.431], [0.199, 7.421, 7.945], [7.978, 1.414, 12.079], [7.091, 5.57, 22.945], [3.208, 5.687, 22.677], [4.239, 3.873, 25.945], [0.357, 3.876, 27.419], [3.372, 9.262, 23.014], [2.808, 1.165, 20.208], [5.654, 5.628, 25.462], [3.125, 5.623, 25.657], [2.799, 0.372, 27.467], [7.128, 9.245, 18.74], [6.903, 2.122, 27.045], [5.186, 5.771, 23.286], [8.376, 5.623, 25.657], [6.904, 9.121, 27.045], [1.68, 3.85, 23.558], [1.945, 7.844, 23.424], [1.786, 3.661, 17.204], [8.048, 7.371, 27.469], [5.608, 3.876, 27.417], [5.652, 2.126, 25.46], [3.132, 3.805, 21.955], [1.654, 9.12, 27.047], [5.961, 7.348, 20.612], [9.535, 3.808, 23.73], [1.653, 5.622, 27.048], [4.24, 7.373, 25.946], [7.194, 4.47, 20.211], [5.544, 6.781, 15.63], [1.653, 2.122, 27.045], [0.358, 0.376, 27.418], [10.713, 5.196, 18.817], [9.491, 3.873, 25.945], [9.49, 7.374, 25.945], [0.357, 7.377, 27.421], [0.403, 2.127, 25.462], [6.878, 2.816, 22.215], [9.678, 0.39, 23.722], [8.294, 4.306, 22.157], [5.885, 2.703, 20.328], [3.126, 9.122, 25.657], [6.414, 10.023, 21.544], [5.398, 9.61, 19.816], [8.049, 0.372, 27.468], [4.542, 3.764, 23.755], [0.187, 8.971, 23.276], [4.563, 7.601, 23.756], [2.798, 7.37, 27.47], [3.125, 2.124, 25.656], [1.902, 2.146, 21.818], [8.375, 9.123, 25.657], [3.523, 4.193, 17.934], [2.799, 3.872, 27.471], [7.901, 6.239, 14.458], [9.489, 0.374, 25.944], [4.304, 0.356, 23.826], [5.53, 1.917, 23.434], [4.98, 4.642, 21.169], [4.239, 0.374, 25.944], [5.607, 0.377, 27.418], [0.404, 5.627, 25.463], [8.376, 2.124, 25.655], [5.607, 7.376, 27.42], [1.303, 5.909, 23.576], [0.404, 9.126, 25.461], [10.1, 7.096, 23.821], [9.295, 2.961, 18.762], [6.904, 5.622, 27.047], [5.654, 9.126, 25.462], [8.003, 7.979, 16.546], [3.612, 9.767, 21.027], [8.049, 3.872, 27.47], [0.42, 2.251, 23.225], [7.151, 4.418, 16.305], [9.409, 1.515, 19.959], [2.335, 0.515, 18.23], [1.836, 0.357, 15.421], [9.569, 7.722, 18.903], [3.794, 8.572, 13.734], [1.676, 10.328, 23.047], [7.518, 1.64, 19.997], [4.416, 2.077, 21.674], [4.414, 9.908, 12.922], [0.706, 1.264, 19.905], [1.064, 5.473, 21.464], [9.763, 4.568, 16.298], [9.176, 10.53, 21.265], [5.393, 1.295, 12.122], [4.866, 0.973, 19.43], [9.084, 5.892, 20.987], [7.053, 1.147, 13.659], [9.642, 2.598, 21.537], [4.294, 3.192, 16.239], [6.804, 6.223, 18.184], [1.96, 8.671, 17.075], [6.367, 2.537, 14.514], [7.083, 0.653, 23.874], [10.61, 6.55, 20.368], [5.58, 3.565, 18.361], [8.339, 0.656, 14.637], [6.058, 3.0, 16.6], [7.916, 10.235, 22.562], [4.317, 9.319, 11.145], [4.35, 8.473, 18.464], [10.084, 9.55, 16.702], [7.155, 6.365, 15.992], [6.679, 1.437, 16.93], [5.974, 5.825, 19.721], [10.676, 1.821, 16.981], [1.84, 7.196, 19.405], [2.95, 6.024, 16.973], [5.978, 10.085, 13.902], [0.194, 8.067, 21.299], [3.12, 3.218, 19.694], [8.748, 8.953, 17.956], [4.254, 5.802, 19.015], [9.276, 10.593, 18.71], [10.532, 3.813, 17.613], [2.886, 7.509, 17.996], [1.066, 0.245, 16.928], [8.335, 8.622, 23.009]]}, "notes_on_the_results": {"note": "This is one small cell. Its step scatters from cell to cell by 0.6 to 1.2 V, depending on the layer, so only the mean of many is a prediction. A state's shares are as the DFT code divides it among the atoms, and another division would give other shares. In 25 of the 108 cells in the mean, cutting 3 bonds or fewer would part the two films. The other 83 have a mean shift of −0.36 ± 0.10 V."}, "run_times": ["melt and quench of 2 cells with the learned potential PET-MAD, 64 runs (192 atoms): 2,823 to 6,207 s each on 4 vCPUs (AMD EPYC, Intel Xeon).", "r²SCAN relaxation, 128 runs (192 atoms): 179 to 1,510 s each on 16 vCPUs (AMD EPYC, Intel Xeon).", "HSE06 single point, 4 runs (192 atoms): 663 to 1,367 s each on 16 vCPUs (AMD EPYC, Intel Xeon)."]}